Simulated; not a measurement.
{"formula": "MnPdAuIn", "space_group": "F-43m", "property": "magnetic moments under pressure", "method": {"name": "r²SCAN, from cells of slightly less and more volume with the shape and atoms relaxed, at 0 K", "program": "dft", "known_error": "In our tests of r²SCAN on three strongly magnetic metals, the net moment's fall with pressure was within 12% of the measured one in two of them, but three times too small in YFe₂, and in 29 crystals whose d ln m/d ln V was 1 or more, another meta-GGA found no magnetic order in half, and typically differed by a factor of two in the rest."}, "notes": ["The values leave out spin–orbit coupling.", "The remaining notes are on the crystal's structure and ground state.", "r²SCAN can give a metal moments that are too large, or that the real one lacks, and can choose the wrong order."], "values": {"log_moment_slope_with_log_volume": 0.26, "hydrostatic_bulk_modulus_GPa": 127}, "structure": {"cell": {"a": 6.485}, "sites": [["Mn", "4a", 0, 0, 0], ["Pd", "4c", 0.25, 0.25, 0.25], ["Au", "4d", 0.75, 0.75, 0.75], ["In", "4b", 0.5, 0.5, 0.5]], "relaxed_in": "r²SCAN", "starting_structure": "a calculated one from the Alexandria database"}, "ground_state": {"method": "r²SCAN", "program": "dft", "energy_above_hull_meV_per_atom": 49, "magnetic_order": "ferromagnetic"}, "notes_on_the_results": {"notes": ["With 2% less and more volume (steps of 0.02 in ln V), and the shape and atoms relaxed, in the same magnetic order, the pressure changes by +2.68 and −2.41 GPa, which is a bulk modulus of 127 GPa.", "The integral of the spin density's size, which is 1.19 μB per atom, changes by −0.53% when squeezed and by +0.51% when stretched, so d ln m/d ln V is 0.26. The net moment changes by −0.020 and +0.019 μB per formula unit."]}, "run_times": {"this_property": ["r²SCAN relaxation in a fixed cell, 3 runs (4 atoms, 15×15×15 k-mesh, spin-polarised, 1 step): 9 to 15 s each on 16 vCPUs (Intel Xeon), summing to 38 s."]}}